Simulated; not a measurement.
{"formula": "AgBi3", "space_group": "Imm2", "property": "Bader charges", "method": {"name": "r²SCAN+rVV10, with Bader's analysis of the density", "program": "our DFT code", "known_error": "In our tests on over 100 crystals, our DFT code's and VASP's mean charges of an element differed by 0.01 e in the median, and by about 0.3 e at most, in perchlorates, where our DFT code's match a calculation with all the electrons."}, "notes": ["A Bader charge is not an oxidation state: in a salt it's usually smaller, and in an alloy it also counts how the atoms share the space.", "Our own script averages the atoms' charges, and gives any maximum of the density on a bond between two like atoms of a non-metal or metalloid to those atoms.", "Electrons between the atoms, as in an electride, count as an atom's unless the density has a maximum there.", "The values leave out spin–orbit coupling."], "structure": {"cell": {"a": 3.358, "b": 12.575, "c": 5.449}, "sites": [["Ag", "2a", 0, 0, 0], ["Bi", "2b", 0, 0.5, 0.0337], ["Bi", "4d", 0, 0.3113, 0.6383]], "relaxed_in": "r²SCAN+rVV10", "starting_structure": "a calculated one from the Alexandria database"}, "values": {"mean_charges_e": {"Ag": -0.15, "Bi": 0.05}, "mean_basin_volumes_Å3": {"Ag": 21.1, "Bi": 31.3}}, "ground_state": {"method": "r²SCAN+rVV10", "program": "our DFT code", "energy_above_hull_meV_per_atom": 164, "magnetic_order": "none"}, "notes_on_the_results": {"notes": ["The remaining notes are on the crystal's structure and ground state.", "Spin–orbit coupling takes the ground state's density of states at the Fermi level from 0.43 to 0.52 per eV per atom."]}, "run_times": {"this_property": ["Our DFT code, r²SCAN+rVV10 single point with Bader charges (4 atoms, 1,920 k-points): 14 s on 16 vCPUs (AMD EPYC)."]}}